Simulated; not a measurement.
{"film": "amorphous SiO₂ of ordinary density, built by bond switching", "gas": "HF", "method": "Plane-wave PAW DFT in VASP 6.6.1, at Γ, in fixed periodic cells with one neutral molecule or atom of the gas. The learned potential PET-MAD-S 1.6, with D3, proposed the sites and paths, and chose the optimiser's steps. Any structure here was then relaxed on r²SCAN+rVV10's own forces, with a cutoff of 400 eV and VASP's standard PAW datasets for most non-metals. Those settings also gave the vibrations, and leave multiple bonds such as N₂'s about 1% too long. Energies are single points at those structures, with more accurate datasets and a cutoff of 600 eV, in r²SCAN+rVV10, rev-vdW-DF2, PBE0-D3(BJ) and r²SCAN. The last lacks long-range dispersion, and any of them may prefer another site or path than the first's. Spin is assumed to be absent. Energies have no zero-point or thermal term, unless they say so.", "cells": "The film is modelled by 5 periodic cells, with no surface, which were chosen from 12 for a low energy and a wide gap. Each was built from chosen groups, with no dangling bond, by Wooten, Winer and Weaire's bond switching on our own rough springs, at a chosen 2.2 g/cm³, so its chemistry is assumed, and a deposited film has more defects. The learned potential PET-MAD-S 1.6 then relaxed each, with or without a brief anneal, and kept whichever of 50 or more local disturbances lowered it, and r²SCAN+rVV10 relaxed it to zero stress. This case tried 5 of them, with their atoms relaxed again in VASP.", "check_against_measurements": "This case has no verdict of its own. r²SCAN+rVV10's medians, with zero-point energy, were compared with measurements by marks that were set beforehand. Plain, melt-quenched amorphous SiO₂ passes, against silica glass. For He, Ne, H₂, O₂, Ar and N₂ the barriers to diffusion are off by 0.11 eV (14%) on average, and the permeabilities, at 200 to 1,000 °C, by a factor of 5. With Kr too, the permeabilities' activation energies are off by 0.16 eV (19%). Ar's barriers are too high, and O₂'s and N₂'s too low. SiO₂ of ordinary density that was built by bond switching is too open: its permeabilities are about 30 times too high, and their activation energies just miss their mark of 25%. A looser set of four barriers to diffusion, whose real films may differ from these cells, is off by 44%, and misses its mark of 35%. He's in amorphous ZrSiO₄ is within 1%, and water's is too low by under 10% in SiO₂ and by about a quarter in porous SiCOH, but H₂'s in hydrogenated carbon is six times too high. Against membranes that probably have pores or defects, with no mark, the activation energies of He and H₂ in SiC:H are six to eight times too high, and in the most methylated SiCOH, He's is about 20% too high and CO₂'s a third of the measured one. So a deposited film may pass a gas far more easily than these cells do.", "known_errors": "These are of the barrier to permeation in r²SCAN+rVV10, with percentages of the values' mean size. A case's cells scatter by 0.42 eV (37%) on average, as a standard deviation, so a median of five is itself rough. In cells of 22 films, nearly all of light elements, eight k-points or single points in a second code (our DFT code) each moved it by under 0.01 eV (under 1%) on average. Relaxing at the final settings moved it by 0.02 eV (1%), mostly through one cell that fell by a fifth. In the learned potential, eight copies of the cell with one molecule lowered it by 0.04 eV (3%) on average, and by up to 0.12 eV, in the 20 that converged. A harder search from another seed gave the same value, to 0.03 eV, in 24 of 28 cells, a lower one in two, a higher one in one, and no path in one. ", "film_alone": {"atoms_in_a_cell": {"Si": 36, "O": 72}, "density_g_per_cm3": 2.24, "median_gap_at_Γ_eV": {"r²SCAN+rVV10": 6.28, "rev-vdW-DF2": 5.5, "PBE0-D3(BJ)": 8.31, "r²SCAN": 6.41}}, "definitions": "A cell's path is the lowest that was found on which the gas can go on without end, in any one direction, through the periodic film. A window is a narrow place between two voids, and a top is a maximum of the energy along a path. The barrier to permeation is the highest top's energy minus the free gas's, and is negative where the whole path lies below that. The barrier to diffusion is that top's energy minus the cell's lowest site's, for a gas that has come to equilibrium among the sites. The gas has to stay whole, with no new covalent bond, though it may bind to a metal's ion, and H₂O, NH₃, HF and H₂ to any cation. Nothing here includes pinholes, cracks, grain boundaries, pores wider than a cell or transport after a reaction, any of which can carry far more in a real film. The potential searched the windows, dropping any hop in which the gas reacts, and it alone shows that a path joins up. DFT converged those of its tops that could be the highest, and their rivals, and then relaxed to both sides of the highest. A ring is a loop of the film's bonds at that top. The gas is followed in straight lines from the top to the minima on both sides, and may cross the smallest ring well before or after the top, which counts only if that ring is still whole. A larger ring is also named if one was found around the gas at the top. A top's lowest vibration is taken for the one along the path, and is left out. The gas's vibrations are harmonic, with the film held. One whose force constant is negative or under 0.05 eV/Å² is listed as soft, and is raised to that wherever it's used. The film's strain energy is that of its atoms as they stand, with the gas taken away, minus the relaxed film's. Two of the film's atoms count as bonded up to 0.33 Å beyond their covalent radii's sum, but not a metal to a metal, Si or Ge, nor two cations that only share an edge. A bond is listed as broken or made only if their distance also changes by more than 0.5 Å.", "cells_with_a_value": 5, "median_barrier_to_permeation_eV": {"r²SCAN+rVV10": -0.1, "rev-vdW-DF2": 0.05, "PBE0-D3(BJ)": 0.07, "r²SCAN": 0.06}, "methods_with_dispersion_agree_on_that": {"on_the_sign": false, "spread_eV": 0.17, "as_a_percent_of_r²SCAN+rVV10's": 170}, "median_barrier_to_diffusion_eV": {"r²SCAN+rVV10": 0.45, "rev-vdW-DF2": 0.49, "PBE0-D3(BJ)": 0.46, "r²SCAN": 0.44}, "r²SCAN+rVV10's_medians_with_the_gas's_zero-point_energy_eV": {"permeation": -0.02, "diffusion": 0.46}, "rough_permeability": {"about": "By transition-state theory at each cell's highest top alone: (kT/h) × (q_top/q_gas) × exp(−E/kT) × L²/(3V) ÷ RT. E is the barrier to permeation with no zero-point energy, L the path's repeat and V the cell's volume. q_top is the partition function of the gas's vibrations there, less the lowest, and q_gas the free ideal gas's in a unit volume, both from the bottoms of their wells. Every method takes r²SCAN+rVV10's vibrations. For a dilute gas, the flux through a film is this times the difference in pressure, divided by the thickness. It leaves out other paths and tops, tunnelling, the film's own motion and any change in the film on heating. It's therefore uncertain by a power of ten at best, and by many where the barrier is high, the film is cold or the cells differ. At 25 °C the median cell's lowest site would be half full at about 1e3 Pa, above which the gas isn't dilute and this may not hold.", "median_log10_of_mol_per_m_s_Pa": {"25 °C": {"r²SCAN+rVV10": -14.4, "rev-vdW-DF2": -16.9, "PBE0-D3(BJ)": -17.2, "r²SCAN": -17.1}, "200 °C": {"r²SCAN+rVV10": -14.7, "rev-vdW-DF2": -16.3, "PBE0-D3(BJ)": -16.4, "r²SCAN": -16.3}, "400 °C": {"r²SCAN+rVV10": -14.7, "rev-vdW-DF2": -15.9, "PBE0-D3(BJ)": -16.0, "r²SCAN": -15.9}, "900 °C": {"r²SCAN+rVV10": -14.7, "rev-vdW-DF2": -15.4, "PBE0-D3(BJ)": -15.4, "r²SCAN": -15.4}}, "r²SCAN+rVV10's_in_each_cell": {"25 °C": [-12.6, -17.2, -14.4, -13.0, -19.7], "200 °C": [-13.5, -16.4, -14.7, -13.8, -18.1], "400 °C": [-13.9, -15.9, -14.7, -14.2, -17.2], "900 °C": [-14.2, -15.4, -14.7, -14.4, -16.2]}}, "by_cell": {"cell 1": {"search": "The potential tried 74 windows and relaxed 68 hops among 72 sites, in 35,395 force calls. The path repeats after 11.8 Å. DFT was run at 5 of its 10 tops, and at 8 of rival paths.", "highest_top": {"energy_above_the_free_gas_eV": {"r²SCAN+rVV10": -0.2, "rev-vdW-DF2": -0.09, "PBE0-D3(BJ)": -0.08, "r²SCAN": -0.06}, "r²SCAN+rVV10": {"it_is": "a converged saddle", "zero-point_energy_above_the_free_gas's_eV": 0.08, "gas's_wavenumbers_per_cm": [170, 210, 620, 760, 3590], "gas's_bonds_Å": [0.95], "nearest_contacts_Å": "H···O 1.66, F···O 2.63, F···O 2.65, H···Si 2.71, H···O 2.76, H···Si 2.87", "gas's_Bader_charge": -0.04, "from_its_centre_to_the_untouched_film's_nearest_atom_Å": 2.41, "film's_largest_move_Å": "O 0.24", "film's_strain_energy_eV": 0.13, "film's_bonds_changed": "none", "gas's_atoms_from_its_centre_Å": "F -0.03 -0.04 0.00; H 0.54 0.72 0.06", "film's_atoms_within_4_Å_of_that_centre": "O 1.22 2.21 0.30; O 1.58 -0.54 -2.04; O -1.39 -0.50 2.20; O -1.65 -2.56 0.39; O -0.25 1.88 2.43; O -0.36 -2.51 -1.83; Si -0.46 0.42 3.13; Si 1.06 -2.03 -2.39; Si -1.83 -2.02 1.91; Si 0.45 2.99 1.53; Si 1.75 0.88 -2.80; O 0.26 1.47 -3.08; O 0.97 -0.30 3.42; Si 1.85 3.06 -0.95; O 2.57 1.94 -1.87; Si -1.36 -3.41 -0.96; O -1.89 2.67 -1.98; Si -0.46 2.89 -2.70"}}, "barrier_to_diffusion_eV": {"r²SCAN+rVV10": 0.34, "rev-vdW-DF2": 0.33, "PBE0-D3(BJ)": 0.34, "r²SCAN": 0.33}, "the_step_across_that_top_in_r²SCAN+rVV10": {"gas's_move_Å": 2.6, "film's_largest_move_Å": 0.1, "smallest_ring_found_that_the_gas_passes_through": "Si₇O₇", "top_above_the_minima_on_its_two_sides,_at_the_relaxations'_settings_eV": [0.06, 0.18]}}, "cell 2": {"search": "The potential tried 71 windows and relaxed 26 hops among 67 sites, in 18,734 force calls. The path repeats after 11.5 Å. DFT was run at 2 of its 5 tops, and at 4 of rival paths.", "highest_top": {"energy_above_the_free_gas_eV": {"r²SCAN+rVV10": 0.07, "rev-vdW-DF2": 0.17, "PBE0-D3(BJ)": 0.21, "r²SCAN": 0.23}, "r²SCAN+rVV10": {"it_is": "a converged saddle", "zero-point_energy_above_the_free_gas's_eV": 0.08, "gas's_wavenumbers_per_cm": [130, 280, 630, 800, 3550], "gas's_bonds_Å": [0.951], "nearest_contacts_Å": "H···O 1.60, F···O 2.47, H···Si 2.49, H···O 2.61, H···O 2.77, H···Si 2.85", "gas's_Bader_charge": -0.05, "from_its_centre_to_the_untouched_film's_nearest_atom_Å": 1.98, "film's_largest_move_Å": "O 0.53", "film's_strain_energy_eV": 0.33, "film's_bonds_changed": "none", "gas's_atoms_from_its_centre_Å": "F 0.02 -0.04 -0.01; H -0.42 0.78 0.19", "film's_atoms_within_4_Å_of_that_centre": "O -1.17 1.95 0.98; O 0.56 -1.03 -2.21; O -0.38 -0.03 2.68; O -0.92 1.17 -2.50; Si -0.79 -0.42 -2.81; O 2.54 -1.63 -0.51; Si -1.29 1.30 2.47; O -1.99 -1.24 -2.09; O -1.77 -2.67 0.25; Si 1.84 -1.92 -1.94; Si -0.80 -1.56 3.09; O -0.11 -2.79 2.29; Si -2.10 -2.67 -1.33; Si -1.21 3.50 0.43; O -1.64 3.34 -1.13; O 3.30 0.95 -1.85; O 2.14 3.19 -0.89; O -2.85 0.86 2.60; O -2.36 -1.74 2.70; Si -0.93 -3.69 1.21; Si -1.33 2.73 -2.60"}}, "barrier_to_diffusion_eV": {"r²SCAN+rVV10": 0.67, "rev-vdW-DF2": 0.68, "PBE0-D3(BJ)": 0.7, "r²SCAN": 0.69}, "the_step_across_that_top_in_r²SCAN+rVV10": {"gas's_move_Å": 5.7, "film's_largest_move_Å": 0.1, "smallest_ring_found_that_the_gas_passes_through": "Si₇O₇", "larger_ring_found_around_the_gas_at_the_top": "Si₈O₈", "top_above_the_minima_on_its_two_sides,_at_the_relaxations'_settings_eV": [0.67, 0.41]}}, "cell 3": {"search": "The potential tried 73 windows and relaxed 62 hops among 85 sites, in 31,906 force calls. The path repeats after 11.6 Å. DFT was run at 6 of its 8 tops, and at 8 of rival paths.", "highest_top": {"energy_above_the_free_gas_eV": {"r²SCAN+rVV10": -0.1, "rev-vdW-DF2": 0.05, "PBE0-D3(BJ)": 0.07, "r²SCAN": 0.06}, "r²SCAN+rVV10": {"it_is": "a converged saddle", "zero-point_energy_above_the_free_gas's_eV": 0.08, "gas's_wavenumbers_per_cm": [170, 270, 490, 890, 3530], "gas's_bonds_Å": [0.951], "nearest_contacts_Å": "H···O 1.62, H···O 2.31, H···Si 2.45, F···O 2.49, H···O 2.58, H···O 2.72", "gas's_Bader_charge": -0.05, "from_its_centre_to_the_untouched_film's_nearest_atom_Å": 2.45, "film's_largest_move_Å": "O 0.22", "film's_strain_energy_eV": 0.16, "film's_bonds_changed": "none", "gas's_atoms_from_its_centre_Å": "F -0.02 0.03 -0.03; H 0.47 -0.57 0.52", "film's_atoms_within_4_Å_of_that_centre": "O 1.02 -1.89 1.27; O -0.63 0.96 -2.26; O 1.88 0.89 1.61; O -1.58 -2.11 0.83; Si -2.13 0.84 -1.64; O -2.26 1.79 -0.32; O -2.54 -0.66 -1.29; O 2.46 1.38 -0.96; Si 2.96 0.69 0.40; Si -0.40 -2.43 1.86; Si -2.31 -2.11 -0.61; O 3.15 -0.91 0.23; O -0.17 3.34 -0.04; Si 2.63 -2.16 1.14; O -0.67 -1.61 3.22; O -1.40 -3.02 -1.61; Si -1.72 3.31 -0.45; Si 0.07 1.75 -3.48; Si 1.90 2.16 2.63; O -0.03 -1.81 -3.53"}}, "barrier_to_diffusion_eV": {"r²SCAN+rVV10": 0.4, "rev-vdW-DF2": 0.49, "PBE0-D3(BJ)": 0.46, "r²SCAN": 0.42}, "the_step_across_that_top_in_r²SCAN+rVV10": {"gas's_move_Å": 3.6, "film's_largest_move_Å": 0.3, "smallest_ring_found_that_the_gas_passes_through": "Si₇O₇", "top_above_the_minima_on_its_two_sides,_at_the_relaxations'_settings_eV": [0.19, 0.31]}}, "cell 4": {"search": "The potential tried 71 windows and relaxed 30 hops among 62 sites, in 18,633 force calls. The path repeats after 12.3 Å. DFT was run at 8 of its 10 tops, and at 0 of rival paths.", "highest_top": {"energy_above_the_free_gas_eV": {"r²SCAN+rVV10": -0.18, "rev-vdW-DF2": -0.05, "PBE0-D3(BJ)": -0.06, "r²SCAN": -0.04}, "r²SCAN+rVV10": {"it_is": "a converged saddle", "zero-point_energy_above_the_free_gas's_eV": 0.08, "gas's_wavenumbers_per_cm": [180, 280, 660, 780, 3530], "gas's_bonds_Å": [0.952], "nearest_contacts_Å": "H···O 1.57, F···O 2.58, H···Si 2.66, F···O 2.69, H···O 2.73, F···O 2.76", "gas's_Bader_charge": -0.05, "from_its_centre_to_the_untouched_film's_nearest_atom_Å": 2.38, "film's_largest_move_Å": "O 0.17", "film's_strain_energy_eV": 0.14, "film's_bonds_changed": "none", "gas's_atoms_from_its_centre_Å": "F -0.01 0.00 0.05; H 0.11 0.08 -0.89", "film's_atoms_within_4_Å_of_that_centre": "O 0.67 0.18 -2.35; O -0.22 0.25 2.61; O 1.11 2.19 1.13; O -1.10 -2.36 -1.00; O -1.11 -2.02 1.58; Si 0.72 1.54 2.58; Si -0.57 -1.30 2.90; O 2.29 1.91 -1.25; Si 2.19 0.79 -2.39; Si 2.52 2.17 0.31; Si -1.72 -2.89 0.41; O 1.55 -2.89 -1.11; Si 0.12 -2.97 -1.87; Si -0.08 -0.66 -3.55; O -1.65 -0.44 -3.32; O 3.50 1.09 1.06; O 3.27 -0.38 -2.06; O 0.24 -2.22 -3.31"}}, "barrier_to_diffusion_eV": {"r²SCAN+rVV10": 0.45, "rev-vdW-DF2": 0.46, "PBE0-D3(BJ)": 0.44, "r²SCAN": 0.44}, "the_step_across_that_top_in_r²SCAN+rVV10": {"gas's_move_Å": 2.9, "film's_largest_move_Å": 0.2, "smallest_ring_found_that_the_gas_passes_through": "Si₇O₇", "top_above_the_minima_on_its_two_sides,_at_the_relaxations'_settings_eV": [0.17, 0.19]}}, "cell 5": {"search": "The potential tried 73 windows and relaxed 50 hops among 61 sites, in 30,796 force calls. The path repeats after 11.9 Å. DFT was run at 2 of its 8 tops, and at 4 of rival paths.", "highest_top": {"energy_above_the_free_gas_eV": {"r²SCAN+rVV10": 0.21, "rev-vdW-DF2": 0.35, "PBE0-D3(BJ)": 0.33, "r²SCAN": 0.35}, "r²SCAN+rVV10": {"it_is": "a converged saddle", "zero-point_energy_above_the_free_gas's_eV": 0.09, "gas's_wavenumbers_per_cm": [150, 340, 670, 890, 3440], "gas's_bonds_Å": [0.955], "nearest_contacts_Å": "H···O 1.50, F···O 2.45, H···Si 2.46, H···O 2.58, F···O 2.59, H···O 2.69", "gas's_Bader_charge": -0.05, "from_its_centre_to_the_untouched_film's_nearest_atom_Å": 2.02, "film's_largest_move_Å": "O 0.48", "film's_strain_energy_eV": 0.39, "film's_bonds_changed": "none", "gas's_atoms_from_its_centre_Å": "F -0.02 -0.01 0.04; H 0.29 0.23 -0.83", "film's_atoms_within_4_Å_of_that_centre": "O 0.94 0.34 -2.17; O -1.99 0.11 1.49; O 0.44 0.09 2.59; O -2.07 1.52 -0.87; Si -2.71 0.40 0.10; O 1.54 -2.02 -1.08; Si -1.13 0.41 2.80; Si 1.97 -0.93 -2.20; O -2.98 -0.99 -0.72; Si 0.64 1.57 -3.21; Si 1.46 -0.84 3.40; Si -1.88 2.61 -2.04; O -0.94 1.90 -3.17; O 3.43 -0.33 -1.77; O -1.19 1.98 3.15"}}, "barrier_to_diffusion_eV": {"r²SCAN+rVV10": 0.8, "rev-vdW-DF2": 0.82, "PBE0-D3(BJ)": 0.78, "r²SCAN": 0.79}, "the_step_across_that_top_in_r²SCAN+rVV10": {"gas's_move_Å": 2.9, "film's_largest_move_Å": 0.5, "smallest_ring_found_that_the_gas_passes_through": "Si₈O₈", "top_above_the_minima_on_its_two_sides,_at_the_relaxations'_settings_eV": [0.58, 0.09]}}}, "run_times": ["r²SCAN+rVV10 relaxation and vibrations of the free gas, in VASP (2 atoms): 341 s on 16 vCPUs (Intel Xeon).", "single points in r²SCAN+rVV10, then rev-vdW-DF2, then r²SCAN, then PBE0-D3(BJ), in VASP, 16 runs (2 to 110 atoms): 238 to 1,744 s each on 16 vCPUs (AMD EPYC, Intel Xeon).", "r²SCAN+rVV10 relaxation of the film alone, in VASP, 7 runs (108 atoms): 242 to 429 s each on 16 vCPUs (AMD EPYC, Intel Xeon).", "the search for sites and paths with the learned potential PET-MAD-S 1.6, 5 runs (110 atoms): 2,066 to 5,202 s each on 16 vCPUs (AMD EPYC, Intel Xeon).", "r²SCAN+rVV10 relaxation of the gas at a site, in VASP, 20 runs (110 atoms): 177 to 634 s each on 16 vCPUs (AMD EPYC, Intel Xeon).", "r²SCAN+rVV10 search for the saddle at a top, in VASP, 47 runs (110 atoms): 361 to 4,405 s each on 16 vCPUs (AMD EPYC, Intel Xeon).", "r²SCAN+rVV10 relaxations from both sides of the highest top, in VASP, 5 runs (110 atoms): 715 to 1,785 s each on 16 vCPUs (AMD EPYC, Intel Xeon).", "single points in r²SCAN+rVV10, in VASP, 10 runs (108 atoms): 236 to 440 s each on 16 vCPUs (AMD EPYC, Intel Xeon).", "r²SCAN+rVV10 vibrations of the gas in the held film, in VASP, 10 runs (110 atoms): 608 to 1,320 s each on 16 vCPUs (AMD EPYC, Intel Xeon)."]}